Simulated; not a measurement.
{"formula": "Rb2NiO2", "space_group": "I4/mmm", "property": "lattice thermal conductivity", "of": {"temperature_K": 600}, "method": {"name": "the phonons' Boltzmann equation with three-phonon, four-phonon and isotope scattering but none by spins, and wave-like tunnelling between branches, on forces from r²SCAN+U", "program": "The DFT code, phono3py 4.13 and FourPhonon 1.3, with our own scripts for the force constants", "known_error": "In our tests near 300 K, some in PBEsol, crystals that were too anharmonic for this method or had imaginary modes came out at 0.3 to 4 times the measured value."}, "notes": ["Wavevectors q are in the reciprocal axes of the conventional cell.", "The remaining notes are on the crystal's structure and ground state.", "In our tests on oxides, the gap in r²SCAN with a U missed measured ones by 0.5 eV on average, and was about as often too wide as too narrow.", "r²SCAN+U can choose the wrong magnetic order, or give one to a crystal that really has none."], "caution": "Some of these results are doubtful; see the notes after them.", "values": {"conductivity_W_per_m_K": null}, "structure": {"cell": {"a": 4.142, "c": 13.169}, "sites": [["Rb", "4e", 0, 0, 0.3458], ["Ni", "2a", 0, 0, 0], ["O", "4e", 0, 0, 0.1287]], "relaxed_in": "r²SCAN+U (U = 2.4 eV on Ni)", "starting_structure": "a measured one from the Crystallography Open Database"}, "ground_state": {"method": "r²SCAN+U", "program": "dft", "energy_above_hull_meV_per_atom": 0, "magnetic_order": "antiferromagnetic"}, "notes_on_the_results": {"notes": ["The conductivity isn't settled, since in displacements as large as thermal motion's at 600 K the cubic forces are 37.8% of the harmonic ones, and we trust force constants of the lattice at rest only up to 30%. The fitted force constants give no imaginary phonon.", "Its phonons' widths are on average 23.6% of their frequencies, counting none as over 100%, where we trust this perturbation theory only up to 8%. Without four-phonon scattering, whose calculated rates are unsure once they are so high, the mean width would be 10.5%. The solution itself came to 1.12 W/(m K), as a mean over directions. That and the figures below may be far off, and count as no values. In our tests, crystals that were too anharmonic mostly came out at 0.4 to 0.9 times their measured conductivities, but CuI at 4 times. The force constants were fitted to the forces in 62 randomly displaced supercells, with Born charges found by perturbation theory with PBEsol+U, on the crystal as relaxed in that, with a U of 6.2 eV on Ni.", "By direction, the solution came to 0.95 W/(m K) in the plane of a and b, and 1.45 along c.", "The forces are those of the antiferromagnetic state that was calculated, at 0 K. Its spins then have less symmetry than the crystal, so the fit averages the force constants over their domains, and misses the harmonic forces by 0.6%. Heat that the spins carry is left out, and so is their scattering of phonons. That scattering would lower the lattice's part, above all where the spins are disordered. In our test at 300 K, MnF₂, MnO and MnTe, and NiO and Fe₂O₃ with a U, came out at 0.7 to 1.4 times their measured conductivities, but Cr₂O₃ at 3.4 times.", "The heat capacity is 1.76 MJ/(m³ K). In displacements as large as classical thermal motion's, the cubic forces are 38% of the harmonic ones. The strongest bonds set that figure, which says little of a loosely held atom. Over all the modes, most of which carry little heat, the phonons' widths are on average 23.6% of their frequencies, and would be 10.5% without four-phonon scattering. Four-phonon collisions make 31% of the scattering of those that carry the heat.", "Half of the heat is carried by phonons below 43 cm⁻¹, and nine tenths below 88, in a spectrum that reaches 887 and whose widest gap runs from 271 to 710. Half is carried by free paths of over 4.8 nm, in modes that hold 2.3% of the heat capacity. Half is carried by phonons that are faster than 1.6 km/s, and half by those that live longer than 3.0 ps. These medians follow whichever modes still carry the heat, so more scattering can raise them.", "By frequency, in steps of 10 cm⁻¹ from zero, the shares of the heat are 5, 17, 14, 12, 10, 14, 10, 4, 5 and 4%, with 5% above 100. By branch, counted from the lowest at each wavevector, the first 6 carry 37, 25, 19, 4, 6 and 5%, and the other 9 together 4%.", "These are the 8 modes with the largest shares of the heat on this mesh of 2,890 wavevectors, each with its number of equivalent wavevectors, its frequency, speed and lifetime, and their joint share: branch 3 at q = (1/17, 0, 0), ×4, 15 cm⁻¹, 3.2 km/s, 28 ps, 3.1%; branch 3 at q = (1/17, 0, 1/5), ×8, 25 cm⁻¹, 3.8 km/s, 10 ps, 2.7%; branch 1 at q = (1/17, 0, 0), ×4, 7 cm⁻¹, 1.5 km/s, 110 ps, 2.7%; branch 1 at q = (1/17, 1/17, 1/5), ×8, 13 cm⁻¹, 1.6 km/s, 56 ps, 2.3%; branch 2 at q = (1/17, 1/17, 0), ×4, 10 cm⁻¹, 1.5 km/s, 110 ps, 2.3%; branch 1 at q = (1/17, 1/17, 0), ×4, 10 cm⁻¹, 1.5 km/s, 74 ps, 1.6%; branch 2 at q = (1/17, 0, 1/5), ×8, 14 cm⁻¹, 2.0 km/s, 18 ps, 1.4%; branch 1 at q = (0, 0, 1/5), ×2, 8 cm⁻¹, 1.6 km/s, 92 ps, 1.3%. The modes nearest Γ also stand for the longer waves that the mesh misses, so their shares, and those of the lowest frequencies, depend on the mesh. The four-phonon rates are sampled at random, so the lifetime and share of a mode that is scattered mostly that way can be far off.", "It would be 48% higher without four-phonon scattering, the same with one isotope of each element, and 1% lower by relaxation times, which treat every collision as resisting the flow. Tunnelling between modes gives 23% of it, or 0.25 W/(m K), which is left out of the shares of the heat above. Our own correction for the longest sound waves, which phono3py's mesh samples poorly, gives 7% of the conductivity. In grains of 100 nm, whose walls scatter every phonon, it is 0.98 W/(m K), or 87% as much. That includes 0.25 W/(m K) of tunnelling, which was calculated again with the walls' scattering added to the modes' widths. Of the heat in those grains, tunnelling aside, half is carried below 49 cm⁻¹ and nine tenths below 90, and the lowest three branches carry 77%. With tunnelling, the conductivity within such a grain is 0.81 W/(m K) along a, 0.81 along b and 1.31 along c. Tunnelling isn't calculated again for the mean values without four-phonon scattering and with one isotope of each element, but is held at 0.25 W/(m K).", "By the fitted force constants, the lowest optical mode at Γ is 60 cm⁻¹, moving the atoms mostly perpendicular to c, with 84% of its kinetic energy on Rb and 16% on O; and the lowest mode of the waves that double the cell, at the zone-boundary point q = (0, 0, 1), is 38 cm⁻¹, moving the atoms mostly perpendicular to c, with 84% of its kinetic energy on Rb and 16% on O. Under 40 cm⁻¹ the fit can be off by tens of cm⁻¹, and can hide a weak instability. A mode can be low because its atoms are heavy, so these shares needn't show which atom is held most loosely.", "At 600 K its phonons are strongly damped. Heat then also shifts their frequencies, which is left out, and can change the value by a third or more.", "A separate calculation of its harmonic spectrum, by frozen waves, found no imaginary mode at its own wavevectors.", "The remaining notes are on the crystal's structure and ground state.", "Learned potentials relaxed some other structures of this formula and put them higher, and DFT didn't calculate them, so one may still be lower.", "The lowest calculated mixture of competing phases rests on the fitted energy of Ni, with which that metal's compounds are usually off by 0.1 eV for each of its atoms, and seldom by over 0.3. Alloys and other metal-rich compounds of Ni are left out in r²SCAN+U, and one of them might lower the mixture."]}, "run_times": {"this_property": ["Drawing of randomly displaced supercells: 1 s on 4 vCPUs (AMD EPYC).", "r²SCAN+U single point, 61 runs (spin-polarised): from 36 s (40 atoms, 4 k-points) to 6.8 min (50 atoms, 6 k-points) on 4 vCPUs, summing to 2.1 h.", "r²SCAN+U single point, 5 runs (spin-polarised): from 22 s (40 atoms, 4 k-points) to 38 s (50 atoms, 4 k-points) on 16 vCPUs (AMD EPYC), summing to 2.5 min.", "PBEsol+U single point, 2 runs (10 atoms, spin-polarised): 9 s (48 k-points) and 13 s (200 k-points) on 4 vCPUs (AMD EPYC).", "PBEsol+U relaxation (10 atoms, 48 k-points, spin-polarised, 5 steps): 15 s on 4 vCPUs (AMD EPYC).", "PBEsol+U single point with band energies, 2 runs (10 atoms, 200 k-points, spin-polarised): 15 s (bands at 59 k-points) and 19 s (bands at 26 k-points) on 4 vCPUs (AMD EPYC).", "PBEsol+U DFPT permittivity and Born charges with their ground state (10 atoms, 64 k-points, 256-point k-mesh for the field's response in a reduced basis, 768-point k-mesh for the sum of the electric susceptibility, spin-polarised): 2.1 min on 16 vCPUs (AMD EPYC).", "phono3py and FourPhonon, phonon Boltzmann transport with three-phonon scattering and randomly sampled four-phonon processes, after a fit of force constants to given forces (5 atoms, 2,890 three-phonon q-points): 2.9 min on 16 vCPUs (AMD EPYC).", "Together these used 11 vCPU-hours."]}}